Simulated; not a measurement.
{"formula": "B6C", "space_group": "R-3m", "property": "lattice thermal conductivity", "of": {"temperature_K": 600}, "method": {"name": "the phonons' Boltzmann equation with three-phonon, four-phonon and isotope scattering but none by electrons, and wave-like tunnelling between branches, on forces from r²SCAN", "program": "The DFT code, phono3py 4.13 and FourPhonon 1.3, with our own scripts for the force constants", "known_error": "In our test of r²SCAN near 300 K on 44 crystals that are bonded in three dimensions, it lay typically 13% above single crystals' measured values and 50% above polycrystals', and one in ten was off by a factor of 2. None of those was a metal or a magnet, or held hydrogen."}, "notes": ["The conductivity is a mean over directions, for the perfect lattice as it is at 0 K, whether or not that survives to this temperature.", "The force constants were fitted to the forces in 86 randomly displaced supercells, without the long-range forces of Born charges, which need a gap.", "In r²SCAN the crystal has no gap, or one of under 0.1 eV. Heat that electrons carry, which is most of a good metal's, is left out, and so is their scattering of phonons. In our test, InAs, InSb and black phosphorus, whose calculated gaps are under 0.1 eV, came within 13% of their measured conductivities. Cu, TiC and θ-TaN came within 15% of the lattice's part in published calculations that have that scattering, but W was 4 times as high. Al was about 2 to 3.5 times as high as published even without it. TiN, HfN, TaC and NbC, which were checked for their high values, were 4 to 9 times as high as published lattice parts.", "The strongest bonds set the cubic forces' share, which says little of a loosely held atom.", "The carriers' medians are weighted by the heat that each mode carries, and that of the free path needn't be the product of the other two. These medians follow whichever modes still carry the heat, so more scattering can raise them.", "Branches are counted from the lowest at each wavevector.", "The phonons' mesh has 729 wavevectors, and a listed mode's share of the heat is that of all its equivalent wavevectors together. The modes nearest Γ also stand for the longer waves that the mesh misses, so their shares, and those of the lowest frequencies, depend on the mesh.", "Tunnelling between branches is in the conductivity, and is left out of the shares of the heat and of the medians.", "The grains' walls are taken to scatter every phonon. The values by axis within one grain have the bulk crystal's tunnelling.", "An element's sites are numbered in the order in which the structure lists them.", "The heat capacity and the diffusivity too are the vibrations' alone.", "The supercells' electrons are smeared by 0.2 eV, which weakens any anomaly that comes from the Fermi surface.", "Wavevectors q are in the reciprocal axes of the conventional cell."], "structure": {"cell": {"a": 5.541, "c": 12.218}, "sites": [["B", "18h", 0.1125, 0.8875, 0.3886], ["B", "18h", 0.1601, 0.8399, 0.1409], ["C", "6c", 0, 0, 0.1307]], "relaxed_in": "r²SCAN", "starting_structure": "a calculated one from the Open Quantum Materials Database"}, "values": {"conductivity_W_per_m_K": 47, "conductivity_by_axis_W_per_m_K": {"a": 54, "b": 54, "c": 35}, "isotopically_pure_conductivity_W_per_m_K": 51, "conductivity_in_100_nm_grains_W_per_m_K": 27, "conductivity_by_axis_within_one_100_nm_grain_W_per_m_K": {"a": 31, "b": 31, "c": 19}, "frequency_below_which_heat_is_carried_in_100_nm_grains_cm-1": {"50%": 256, "90%": 536}, "percent_of_heat_by_the_lowest_three_branches_in_100_nm_grains": 69, "lattice_thermal_diffusivity_mm2_per_s": 11, "isochoric_heat_capacity_MJ_per_m3_K": 4.14, "heat_carriers": {"median_free_path_nm": 67, "median_speed_km_per_s": 7.9, "median_lifetime_ps": 7.9, "percent_of_heat_capacity_that_carries_half_the_heat": 0.96}, "frequency_below_which_heat_is_carried_cm-1": {"50%": 207, "90%": 415}, "percent_of_heat_by_frequency_cm-1": {"0 to 100": 12, "100 to 200": 34, "200 to 300": 28, "300 to 400": 14, "400 to 500": 4, "500 to 600": 4, "over 600": 4}, "percent_of_heat_by_branch": {"1": 24, "2": 29, "3": 28, "4": 4, "5": 5, "6": 2, "7 to 42": 8}, "modes_that_carry_the_most_heat": [{"branch": 3, "at": "q = (1/9, 0, 0)", "equivalent_wavevectors": 6, "frequency_cm-1": 121, "speed_km_per_s": 16, "lifetime_ps": 22, "percent_of_heat": 5.6}, {"branch": 2, "at": "q = (1/9, 0, 0)", "equivalent_wavevectors": 6, "frequency_cm-1": 77, "speed_km_per_s": 9.7, "lifetime_ps": 44, "percent_of_heat": 4.5}, {"branch": 1, "at": "q = (1/9, 0, 0)", "equivalent_wavevectors": 6, "frequency_cm-1": 54, "speed_km_per_s": 7.0, "lifetime_ps": 54, "percent_of_heat": 2.9}, {"branch": 3, "at": "q = (1/9, 1/9, 1/3)", "equivalent_wavevectors": 12, "frequency_cm-1": 220, "speed_km_per_s": 13, "lifetime_ps": 8.1, "percent_of_heat": 2.4}, {"branch": 3, "at": "q = (1/9, 0, 1/3)", "equivalent_wavevectors": 6, "frequency_cm-1": 152, "speed_km_per_s": 12, "lifetime_ps": 13, "percent_of_heat": 2.1}, {"branch": 2, "at": "q = (0, 1/9, 1/3)", "equivalent_wavevectors": 6, "frequency_cm-1": 115, "speed_km_per_s": 9.2, "lifetime_ps": 23, "percent_of_heat": 2.1}, {"branch": 2, "at": "q = (1/9, 0, 1/3)", "equivalent_wavevectors": 6, "frequency_cm-1": 115, "speed_km_per_s": 9.2, "lifetime_ps": 22, "percent_of_heat": 2.0}, {"branch": 3, "at": "q = (0, 0, 1/3)", "equivalent_wavevectors": 2, "frequency_cm-1": 123, "speed_km_per_s": 13, "lifetime_ps": 24, "percent_of_heat": 2.0}], "heat_capacity_weighted_anharmonic_linewidth_percent_of_frequency": 0.54, "cubic_forces_at_classical_thermal_displacements_percent_of_harmonic": 18, "four_phonon_percent_of_heat_carrying_phonons_scattering": 4, "tunnelling_percent_of_conductivity": 2}, "ground_state": {"method": "r²SCAN", "program": "dft", "energy_above_hull_meV_per_atom": 54, "magnetic_order": "none"}, "notes_on_the_results": {"notes": ["The conductivity would be 4% higher without four-phonon scattering, and 1% lower in the relaxation-time approximation.", "Our own correction for the longest sound waves, which phono3py's mesh samples poorly, gives 12% of the conductivity.", "Tunnelling isn't calculated again for the mean values without four-phonon scattering, with one isotope of each element and in grains, but is held at 0.83 W/(m K).", "By the fitted force constants, the lowest optical mode at Γ is 439 cm⁻¹, with 80% of its kinetic energy on B (42% on B1 and 38% on B2) and 20% on C; and the lowest mode of the waves that double the cell, at q = (0, 0, 3/2), is 203 cm⁻¹, with 98% of its kinetic energy on B (68% on B1 and 30% on B2).", "A separate calculation of its harmonic spectrum, by frozen waves, found no imaginary mode at its own wavevectors."]}, "run_times": {"this_property": ["Drawing of randomly displaced supercells: 3 s on 4 vCPUs (AMD EPYC).", "r²SCAN single point, 90 runs: from 7 s (42 atoms, 60 k-points) to 50 s (70 atoms, 50 k-points) on 16 vCPUs, summing to 21 min.", "phono3py and FourPhonon, phonon Boltzmann transport with three-phonon scattering and randomly sampled four-phonon processes, after a fit of force constants to given forces (14 atoms, 729 three-phonon q-points): 5.5 min on 16 vCPUs (Intel Xeon).", "Together these used 7.1 vCPU-hours."]}}